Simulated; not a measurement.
{"material": "amorphous Si₀.₆Ge₀.₄O₂ on monolayer MoS₂", "family": "amorphous insulators on monolayer channels", "design": {"channel": "MoS2", "host": "Si", "guest": "Ge", "share": 0.4, "nitrogen": 0}, "what": "one periodic stack of amorphous Si₀.₆Ge₀.₄O₂ and monolayer MoS₂, with two interfaces", "formula": "Mo12Ge17H8O88S24Si25", "method": "A stack is periodic, with one perfect trigonal prismatic sheet of 12 formula units between the two faces of a film of the insulator. The film was melted and quenched alone by the learned potential PET-MAD, with every mass set to 25 u, and four hydrogens on each face, which extra anions balance (two H₂O in an oxide). Restraints kept it within 21 Å, the anions apart, and each hydrogen on an anion near its face. That potential, with D3's dispersion, laid the sheet on the film and set the stack's height. Then r²SCAN+rVV10 relaxed its atoms for up to about eight steps at Γ, and r²SCAN at one other k-point lined up the sheet and the film's middle by the potentials at their atoms. The insulator's edges are medians over 6 cells of the glass alone, which PET-MAD quenched and r²SCAN relaxed. They are from PBE0 with 1/ε∞ of exact exchange, in one snapshot of PET-MAD's zero-point and 300 K vibrations. The sheet is cut from the 2H crystal, as r²SCAN+rVV10 relaxes that. Its edges are the free sheet's in HSE06, each moved as spin–orbit coupling moves r²SCAN's. The code is our DFT code, but for the crystal, the spin–orbit shifts and the glass's ε∞, which are VASP's.", "check_against_measurements": {"summary": "This method failed its check, against 20 barriers for holes by photoemission on MoS₂ and WS₂ of one or more layers. A change of insulator was 1.31 eV off (root mean square), where 0.5 was allowed and predicting no change gives 1.28. The values were 1.0 eV off, and the worst, one each of TiO₂ and ZnO, 2.5 eV. Three changes of channel on silica were 0.95 eV off, against 0.57. Six conduction edges by internal photoemission were from 0.4 eV too low to 1.4 eV too high. These figures are from before hydrogen was tethered to the anions in the melt. The channel's gap, which the barrier for electrons subtracts, is unchecked, as are the density, the permittivity and the bonds.", "properties": {}}, "caveats": ["The barriers rest on the dipoles of the film's faces, which the potential and the assumed amount of hydrogen set, and the standard errors leave that out. The potential feels no long-range field, and nothing keeps a film unpolarised. So a stack's barriers are for the film's middle, between faces whose own can differ by 2 eV. An insulator that is grown on a sheet may meet it quite differently, and its screening of the sheet's gap isn't included.", "A stack has a gap if r²SCAN gives it over 0.3 eV at its one k-point. The others are averaged in, and the mean is unsound if they are the majority.", "By our own rule, a cell is partly crystallised if its cations' strongest Bragg peak is over half a perfect crystal's. Glassy ones have 0.15 to 0.4 of it, and some lie between.", "The hybrid's gaps of these glasses can miss those of real films by about 2 eV either way. Silica's is 9.9 eV against a measured 8.9 (Afanas'ev and Stesmans, 2000).", "The quick quench leaves defects in some films, such as molecules of water, or silicon with under four anions."], "against_photoemission": "This very pair wasn't compared. In the check's SiO₂ on monolayer MoS₂, the insulator's conduction edge over the channel's valence edge is 1.41 eV above one group's measured value. In the check's SiO₂ on multilayer MoS₂, the insulator's conduction edge over the channel's valence edge is 0.97 eV above one group's measured value. This design may miss by another amount.", "this_stack": {"electron_barrier_ev": 3.765, "hole_barrier_ev": 2.689, "r2scan_gap_at_one_k_point_ev": 0.036}, "mean_of_all_stacks": {"electron_barrier_ev": 2.723, "hole_barrier_ev": 3.731, "percent_with_a_gap": 62.5}, "partly_crystallised": false, "strongest_bragg_peak_of_the_cations": 0.247, "closest_pair_across_without_hydrogen": {"atoms": "S–O", "angstrom": 2.93}, "hydrogens_on_no_anion": 0, "oxygens_with_two_or_more_hydrogens": 1, "silicons_with_under_four_anions": 0, "quench_ps": 14.4, "structure_from_learned_potential": {"lattice_angstrom": [[11.0, 0.0, 0.0], [-5.5, 9.526, 0.0], [0.0, 0.0, 27.957]], "sites_fractional": [["Mo", 0.1535, 0.685, 0.0475], ["S", 0.8207, 0.3532, 0.9914], ["S", 0.8215, 0.3524, 0.1027], ["Mo", 0.3212, 0.0186, 0.0468], ["S", 0.9862, 0.6849, 0.9922], ["S", 0.9876, 0.6867, 0.1031], ["Mo", 0.1539, 0.1854, 0.0458], ["S", 0.82, 0.8512, 0.991], ["S", 0.8196, 0.8518, 0.102], ["Mo", 0.3201, 0.5183, 0.047], ["S", 0.9862, 0.1851, 0.9906], ["S", 0.9873, 0.185, 0.1017], ["Mo", 0.4872, 0.8518, 0.0471], ["S", 0.1543, 0.5192, 0.9915], ["S", 0.1527, 0.5172, 0.1024], ["Mo", 0.4875, 0.3517, 0.0467], ["S", 0.1544, 0.0178, 0.9907], ["S", 0.154, 0.0207, 0.1014], ["Mo", 0.6537, 0.6846, 0.0464], ["S", 0.3213, 0.3534, 0.9911], ["S", 0.3196, 0.3508, 0.1021], ["Mo", 0.8196, 0.018, 0.0464], ["S", 0.4869, 0.6853, 0.9912], ["S", 0.4884, 0.6851, 0.1021], ["Mo", 0.6548, 0.1853, 0.047], ["S", 0.3205, 0.8511, 0.9919], ["S", 0.3211, 0.8529, 0.1026], ["Mo", 0.8207, 0.519, 0.0474], ["S", 0.4893, 0.1852, 0.9917], ["S", 0.4875, 0.1855, 0.1025], ["Mo", 0.9868, 0.8518, 0.0468], ["S", 0.6544, 0.5181, 0.9912], ["S", 0.6531, 0.5189, 0.1025], ["Mo", 0.9872, 0.3522, 0.0465], ["S", 0.6528, 0.0181, 0.9913], ["S", 0.6543, 0.0185, 0.1026], ["O", 0.7546, 0.3189, 0.4278], ["Si", 0.8965, 0.502, 0.6668], ["Si", 0.1161, 0.6667, 0.5923], ["O", 0.494, 0.3624, 0.6439], ["O", 0.3883, 0.2703, 0.3361], ["Ge", 0.2744, 0.1322, 0.7658], ["Si", 0.2846, 0.1048, 0.3302], ["O", 0.7302, 0.8839, 0.594], ["O", 0.4265, 0.5217, 0.3452], ["Ge", 0.9614, 0.6164, 0.4911], ["Si", 0.511, 0.3295, 0.6979], ["Si", 0.7582, 0.4616, 0.8237], ["O", 0.4821, 0.6844, 0.5402], ["O", 0.2529, 0.2522, 0.5964], ["Si", 0.7558, 0.7529, 0.5893], ["O", 0.7155, 0.9438, 0.3554], ["O", 0.172, 0.969, 0.8642], ["Ge", 0.2404, 0.167, 0.5426], ["Si", 0.1304, 0.2972, 0.7357], ["Ge", 0.1207, 0.2629, 0.6268], ["Si", 0.8692, 0.3047, 0.5896], ["O", 0.6458, 0.6282, 0.6233], ["O", 0.7083, 0.1305, 0.7429], ["O", 0.4382, 0.0037, 0.8964], ["O", 0.0321, 0.3465, 0.6022], ["O", 0.6548, 0.7303, 0.8384], ["Si", 0.2646, 0.9242, 0.4117], ["O", 0.3749, 0.5203, 0.6149], ["O", 0.1224, 0.6785, 0.9079], ["O", 0.329, 0.0078, 0.3614], ["O", 0.626, 0.2827, 0.704], ["O", 0.69, 0.6949, 0.3772], ["O", 0.5713, 0.2117, 0.5006], ["O", 0.0409, 0.5672, 0.4465], ["O", 0.2739, 0.5579, 0.2809], ["Ge", 0.3056, 0.4198, 0.4704], ["O", 0.4205, 0.6922, 0.8155], ["O", 0.0454, 0.5511, 0.2255], ["O", 0.2583, 0.8101, 0.2658], ["O", 0.0677, 0.0261, 0.545], ["O", 0.7854, 0.5381, 0.4691], ["O", 0.1966, 0.3267, 0.6825], ["O", 0.7327, 0.3236, 0.7948], ["Ge", 0.7812, 0.8209, 0.7966], ["Si", 0.0625, 0.5996, 0.8564], ["O", 0.5176, 0.4483, 0.5552], ["O", 0.3207, 0.6721, 0.1903], ["Si", 0.7321, 0.5956, 0.7319], ["O", 0.2494, 0.4425, 0.5306], ["O", 0.1895, 0.9523, 0.7703], ["O", 0.3535, 0.4173, 0.8392], ["Si", 0.3333, 0.5749, 0.5659], ["O", 0.6345, 0.8249, 0.4431], ["Ge", 0.2861, 0.528, 0.8151], ["Si", 0.1939, 0.6155, 0.4226], ["O", 0.0206, 0.794, 0.4988], ["O", 0.4944, 0.5219, 0.4642], ["Ge", 0.0454, 0.863, 0.5573], ["Si", 0.4227, 0.3914, 0.3765], ["O", 0.3294, 0.0334, 0.4551], ["Si", 0.7454, 0.2897, 0.7391], ["O", 0.8901, 0.5111, 0.8599], ["O", 0.7204, 0.1766, 0.8969], ["O", 0.279, 0.5633, 0.4535], ["Si", 0.2971, 0.9564, 0.2388], ["O", 0.741, 0.7122, 0.5322], ["Ge", 0.3486, 0.0784, 0.8774], ["O", 0.8172, 0.5839, 0.6863], ["O", 0.2639, 0.2456, 0.4883], ["O", 0.5337, 0.9962, 0.4057], ["Ge", 0.5686, 0.5965, 0.5172], ["O", 0.7667, 0.1437, 0.6069], ["Si", 0.4251, 0.0641, 0.5024], ["Si", 0.0958, 0.8681, 0.8174], ["O", 0.2813, 0.0621, 0.2747], ["O", 0.9419, 0.8466, 0.8179], ["O", 0.1996, 0.4466, 0.7616], ["O", 0.2911, 0.3479, 0.4107], ["Si", 0.8118, 0.0686, 0.7369], ["O", 0.1676, 0.832, 0.5866], ["O", 0.7974, 0.5757, 0.7817], ["O", 0.8307, 0.5416, 0.3736], ["Ge", 0.7371, 0.2427, 0.4845], ["O", 0.9629, 0.2083, 0.7293], ["O", 0.9029, 0.9337, 0.4063], ["Si", 0.501, 0.4834, 0.6105], ["Ge", 0.8103, 0.0251, 0.6315], ["O", 0.1957, 0.5597, 0.3682], ["O", 0.6128, 0.4306, 0.8502], ["O", 0.1311, 0.5024, 0.8458], ["O", 0.1886, 0.9211, 0.1939], ["O", 0.9899, 0.0888, 0.635], ["O", 0.4656, 0.9373, 0.5033], ["Ge", 0.5853, 0.948, 0.4594], ["Ge", 0.7902, 0.6504, 0.3401], ["O", 0.5713, 0.4105, 0.399], ["O", 0.564, 0.0471, 0.3025], ["O", 0.8217, 0.3978, 0.6215], ["O", 0.3413, 0.0823, 0.5466], ["O", 0.3641, 0.1951, 0.7135], ["O", 0.3864, 0.246, 0.8995], ["O", 0.8119, 0.9894, 0.7848], ["O", 0.1593, 0.1933, 0.7699], ["Si", 0.7356, 0.8506, 0.3965], ["Si", 0.0176, 0.9227, 0.3732], ["Si", 0.4426, 0.3442, 0.8509], ["O", 0.5661, 0.4718, 0.7299], ["Ge", 0.556, 0.9409, 0.3492], ["Ge", 0.2219, 0.6478, 0.2424], ["O", 0.4371, 0.7662, 0.3373], ["O", 0.9995, 0.5821, 0.5499], ["O", 0.0979, 0.8677, 0.4071], ["O", 0.3959, 0.1983, 0.8156], ["Si", 0.728, 0.4502, 0.4179], ["O", 0.2773, 0.7861, 0.4199], ["O", 0.4536, 0.0327, 0.2156], ["O", 0.252, 0.6529, 0.5836], ["O", 0.0507, 0.6121, 0.6457], ["O", 0.7471, 0.0914, 0.4757], ["O", 0.1286, 0.0678, 0.3476], ["O", 0.9427, 0.8095, 0.3293], ["O", 0.7095, 0.5743, 0.2859], ["O", 0.8495, 0.322, 0.5325], ["O", 0.8916, 0.4077, 0.7133], ["O", 0.7555, 0.9709, 0.6897], ["O", 0.913, 0.7884, 0.601], ["O", 0.7496, 0.7482, 0.7381], ["Si", 0.3339, 0.5983, 0.3356], ["O", 0.1019, 0.7244, 0.8176], ["Ge", 0.6241, 0.1086, 0.2429], ["H", 0.0942, 0.8942, 0.2029], ["H", 0.984, 0.5496, 0.2504], ["H", 0.6101, 0.5406, 0.2883], ["H", 0.3805, 0.6327, 0.1951], ["H", 0.7564, 0.1784, 0.8654], ["H", 0.619, 0.1093, 0.8947], ["H", 0.5543, 0.7146, 0.8282], ["H", 0.2197, 0.7519, 0.906]]}, "structure_after_r2scan": {"lattice_angstrom": [[11.0, 0.0, 0.0], [-5.5, 9.526, 0.0], [0.0, 0.0, 27.957]], "sites_fractional": [["Mo", 0.1307, 0.6833, 0.0477], ["S", 0.7964, 0.3507, 0.9916], ["S", 0.7976, 0.3502, 0.1031], ["Mo", 0.2977, 0.0171, 0.0475], ["S", 0.9634, 0.6829, 0.9922], ["S", 0.9637, 0.6842, 0.1032], ["Mo", 0.13, 0.183, 0.0465], ["S", 0.7969, 0.8497, 0.9911], ["S", 0.7963, 0.85, 0.1023], ["Mo", 0.2963, 0.5166, 0.0471], ["S", 0.9628, 0.1833, 0.9908], ["S", 0.9633, 0.183, 0.1022], ["Mo", 0.4635, 0.8501, 0.0473], ["S", 0.1302, 0.5174, 0.9915], ["S", 0.1286, 0.5148, 0.1025], ["Mo", 0.4628, 0.3492, 0.0471], ["S", 0.1312, 0.0163, 0.9911], ["S", 0.13, 0.0175, 0.1023], ["Mo", 0.6303, 0.6826, 0.0466], ["S", 0.297, 0.3507, 0.9914], ["S", 0.2958, 0.3492, 0.1026], ["Mo", 0.7965, 0.0169, 0.0466], ["S", 0.4631, 0.6832, 0.9913], ["S", 0.4644, 0.683, 0.1023], ["Mo", 0.631, 0.1834, 0.0474], ["S", 0.2972, 0.8503, 0.9923], ["S", 0.2979, 0.8502, 0.1031], ["Mo", 0.7971, 0.5173, 0.0475], ["S", 0.4645, 0.1829, 0.9922], ["S", 0.464, 0.1836, 0.1033], ["Mo", 0.9632, 0.85, 0.047], ["S", 0.6301, 0.5154, 0.9913], ["S", 0.6295, 0.5166, 0.1027], ["Mo", 0.9628, 0.3498, 0.0467], ["S", 0.6293, 0.0168, 0.9915], ["S", 0.6309, 0.0167, 0.103], ["O", 0.77, 0.3184, 0.4256], ["Si", 0.9044, 0.5039, 0.6655], ["Si", 0.1262, 0.6679, 0.5914], ["O", 0.5062, 0.364, 0.641], ["O", 0.3985, 0.2643, 0.3358], ["Ge", 0.2785, 0.1416, 0.7637], ["Si", 0.2957, 0.0981, 0.3315], ["O", 0.7422, 0.8869, 0.592], ["O", 0.4381, 0.5164, 0.3462], ["Ge", 0.9688, 0.613, 0.4905], ["Si", 0.5178, 0.3343, 0.6959], ["Si", 0.7638, 0.4687, 0.8221], ["O", 0.4921, 0.6882, 0.5376], ["O", 0.2603, 0.2566, 0.5961], ["Si", 0.7682, 0.7561, 0.5873], ["O", 0.7272, 0.9423, 0.3601], ["O", 0.1744, 0.9828, 0.8617], ["Ge", 0.253, 0.1665, 0.5442], ["Si", 0.1351, 0.3063, 0.7337], ["Ge", 0.1261, 0.2657, 0.6258], ["Si", 0.8763, 0.3076, 0.5877], ["O", 0.6581, 0.6314, 0.6214], ["O", 0.7145, 0.1348, 0.743], ["O", 0.4334, 0.0112, 0.8966], ["O", 0.0397, 0.3499, 0.6002], ["O", 0.658, 0.7352, 0.8342], ["Si", 0.27, 0.9158, 0.4131], ["O", 0.3887, 0.5244, 0.6131], ["O", 0.1244, 0.6929, 0.9074], ["O", 0.3418, 0.0055, 0.3644], ["O", 0.6305, 0.2861, 0.7048], ["O", 0.6996, 0.6926, 0.3832], ["O", 0.5771, 0.2095, 0.4949], ["O", 0.0475, 0.5617, 0.4462], ["O", 0.2939, 0.5579, 0.2812], ["Ge", 0.3175, 0.4151, 0.4696], ["O", 0.4191, 0.7029, 0.8118], ["O", 0.0316, 0.5222, 0.2418], ["O", 0.2518, 0.7953, 0.2712], ["O", 0.0808, 0.0261, 0.5438], ["O", 0.7941, 0.5346, 0.4678], ["O", 0.2035, 0.337, 0.6809], ["O", 0.7398, 0.3292, 0.7948], ["Ge", 0.7882, 0.8261, 0.7929], ["Si", 0.0679, 0.6124, 0.8561], ["O", 0.5284, 0.4528, 0.5528], ["O", 0.2873, 0.655, 0.1909], ["Si", 0.7396, 0.6004, 0.729], ["O", 0.2602, 0.4472, 0.529], ["O", 0.189, 0.9617, 0.7682], ["O", 0.3611, 0.4317, 0.8362], ["Si", 0.3465, 0.58, 0.565], ["O", 0.6491, 0.825, 0.4483], ["Ge", 0.2858, 0.5351, 0.8131], ["Si", 0.1987, 0.6093, 0.4217], ["O", 0.0283, 0.7911, 0.4971], ["O", 0.5041, 0.5237, 0.4623], ["Ge", 0.0549, 0.8614, 0.5553], ["Si", 0.4336, 0.3843, 0.3763], ["O", 0.3249, 0.0186, 0.4586], ["Si", 0.7514, 0.2941, 0.739], ["O", 0.8958, 0.5225, 0.8586], ["O", 0.7151, 0.1929, 0.8977], ["O", 0.2807, 0.5503, 0.4517], ["Si", 0.2985, 0.94, 0.2415], ["O", 0.7525, 0.7151, 0.5302], ["Ge", 0.3506, 0.0914, 0.8756], ["O", 0.8252, 0.5867, 0.6842], ["O", 0.2775, 0.2464, 0.49], ["O", 0.5422, 0.9914, 0.4096], ["Ge", 0.5803, 0.6016, 0.5148], ["O", 0.7748, 0.1456, 0.604], ["Si", 0.4333, 0.0623, 0.5031], ["Si", 0.0998, 0.8775, 0.8158], ["O", 0.2935, 0.0539, 0.2763], ["O", 0.9423, 0.8468, 0.818], ["O", 0.197, 0.4552, 0.7601], ["O", 0.3006, 0.339, 0.4106], ["Si", 0.8174, 0.0737, 0.7345], ["O", 0.1791, 0.8334, 0.5846], ["O", 0.8025, 0.5806, 0.7793], ["O", 0.8373, 0.5389, 0.3712], ["Ge", 0.746, 0.2427, 0.4826], ["O", 0.9685, 0.2124, 0.7261], ["O", 0.9173, 0.9324, 0.4089], ["Si", 0.5144, 0.4867, 0.6083], ["Ge", 0.8179, 0.0282, 0.6296], ["O", 0.2049, 0.5553, 0.3673], ["O", 0.6177, 0.4398, 0.8476], ["O", 0.1383, 0.5157, 0.8466], ["O", 0.1898, 0.9072, 0.1969], ["O", 0.9974, 0.0914, 0.6344], ["O", 0.4763, 0.9378, 0.5065], ["Ge", 0.5967, 0.9464, 0.4634], ["Ge", 0.7908, 0.6499, 0.3415], ["O", 0.5808, 0.4046, 0.3992], ["O", 0.571, 0.0371, 0.3052], ["O", 0.8283, 0.3989, 0.6205], ["O", 0.36, 0.09, 0.5487], ["O", 0.3681, 0.2035, 0.7114], ["O", 0.3902, 0.2598, 0.8973], ["O", 0.8209, 0.9951, 0.7823], ["O", 0.1689, 0.2088, 0.7694], ["Si", 0.7489, 0.8503, 0.4012], ["Si", 0.0254, 0.9171, 0.3735], ["Si", 0.448, 0.356, 0.8483], ["O", 0.5726, 0.4792, 0.7266], ["Ge", 0.5666, 0.9367, 0.3534], ["Ge", 0.2125, 0.6317, 0.2482], ["O", 0.4512, 0.7617, 0.3405], ["O", 0.0092, 0.5821, 0.5494], ["O", 0.1036, 0.8539, 0.4048], ["O", 0.4002, 0.208, 0.8137], ["Si", 0.7394, 0.4473, 0.4164], ["O", 0.2865, 0.7794, 0.4209], ["O", 0.4532, 0.0028, 0.2175], ["O", 0.2623, 0.654, 0.5829], ["O", 0.0596, 0.6126, 0.6447], ["O", 0.7592, 0.0922, 0.4772], ["O", 0.1396, 0.0619, 0.3484], ["O", 0.943, 0.8083, 0.3293], ["O", 0.6973, 0.579, 0.2889], ["O", 0.8549, 0.3272, 0.531], ["O", 0.8973, 0.4102, 0.7126], ["O", 0.759, 0.9761, 0.6875], ["O", 0.9244, 0.7894, 0.5995], ["O", 0.7596, 0.7546, 0.7347], ["Si", 0.3475, 0.5951, 0.3366], ["O", 0.1116, 0.7368, 0.8168], ["Ge", 0.6236, 0.0685, 0.2438], ["H", 0.0949, 0.8774, 0.2063], ["H", 0.9835, 0.5058, 0.2721], ["H", 0.5991, 0.5479, 0.2945], ["H", 0.3563, 0.6255, 0.1923], ["H", 0.7582, 0.1862, 0.8686], ["H", 0.6158, 0.1196, 0.895], ["H", 0.5639, 0.7276, 0.8258], ["H", 0.219, 0.772, 0.9049]]}, "definitions": "The barrier for holes is the channel's valence edge less the insulator's, and that for electrons is the insulator's conduction edge less the channel's. By our own rule, the glass's valence edge passes over one filled level for every 20 anions, which in oxides usually puts it 0.2 to 0.7 eV under the highest, and with nitrogen can put it further. Its conduction edge passes over up to as many empty levels that are spread over fewer than ten atoms.", "run_times": ["r²SCAN and HSE06 on the channel in our DFT code, 2 runs (3 to 12 atoms): 8 to 30 s each on 16 vCPUs (AMD EPYC, Intel Xeon).", "melt, quench and vibrations of the glass with PET-MAD, 6 runs (114 atoms): 1,279 to 2,424 s each on 4 vCPUs (AMD EPYC, Intel Xeon).", "r²SCAN relaxation of the glass in our DFT code, 6 runs (114 atoms): 92 to 279 s each on 16 vCPUs (AMD EPYC, Intel Xeon).", "levels of the glass in our DFT code, once with HSE06 and twice with dielectric-dependent PBE0, 6 runs (114 atoms): 265 to 495 s each on 16 vCPUs (AMD EPYC, Intel Xeon).", "melt and quench of the film with PET-MAD, 16 runs (138 atoms): 881 to 2,428 s each on 4 vCPUs (AMD EPYC, Intel Xeon).", "relaxation of the sheet on the film with PET-MAD and D3, 16 runs (174 atoms): 375 to 649 s each on 4 vCPUs (AMD EPYC, Intel Xeon).", "r²SCAN+rVV10 relaxation of the stack in our DFT code, 16 runs (174 atoms): 62 to 186 s each on 16 vCPUs (AMD EPYC, Intel Xeon)."]}